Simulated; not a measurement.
{"formula": "CrGa", "space_group": "R-3m", "property": "magnetic moments under pressure", "method": {"name": "r²SCAN, from cells of slightly less and more volume with the shape and atoms relaxed, at 0 K", "program": "dft", "known_error": "In our tests of r²SCAN on three strongly magnetic metals, the net moment's fall with pressure was within 12% of the measured one in two of them, but three times too small in YFe₂, and in 29 crystals whose d ln m/d ln V was 1 or more, another meta-GGA found no magnetic order in half, and typically differed by a factor of two in the rest."}, "notes": ["r²SCAN can give V, Cr or Mn moments that are too large, or that the real metal lacks, and may then make it far too soft. In one test, on ten metals in which a third or more of the atoms were of those elements and had at least 1 μB, three bulk moduli were 24 to 43% below the measured ones, and the rest within 18%.", "The remaining notes are on the crystal's structure and ground state.", "A real form can lie above another if it is made at high pressure or temperature. DFT can also misrank two forms, as r²SCAN puts rutile above anatase, and hcp Co above bcc.", "r²SCAN puts the magnetic metals Cr, Fe and Co too low in energy beside many of their compounds, so one that has been made can seem unstable, most of all where that element is among its competing phases.", "r²SCAN can give a metal moments that are too large, or that the real one lacks, and can choose the wrong order.", "r²SCAN's large moments on Cr made several metals' volumes over 5% too large in our tests."], "structure": {"cell": {"a": 12.985, "c": 7.963}, "sites": [["Cr", "3a", 0, 0, 0], ["Cr", "18h", 0.0744, 0.9256, 0.2527], ["Cr", "18h", 0.1196, 0.8804, 0.5779], ["Ga", "3b", 0, 0, 0.5], ["Ga", "18f", 0.3814, 0, 0], ["Ga", "18h", 0.115, 0.885, 0.9229]], "relaxed_in": "r²SCAN", "starting_structure": "a calculated one from the Materials Project"}, "values": {"log_moment_slope_with_log_volume": 1.06, "hydrostatic_bulk_modulus_GPa": 88.6}, "ground_state": {"method": "r²SCAN", "program": "dft", "energy_above_hull_meV_per_atom": 59, "magnetic_order": "ferrimagnetic"}, "notes_on_the_results": {"notes": ["With 2% less and more volume (steps of 0.02 in ln V), and the shape and atoms relaxed, in the same magnetic order, the pressure changes by +1.85 and −1.69 GPa, which is a bulk modulus of 88.6 GPa. Each 1% of volume changes a by 0.31% and c by 0.37%.", "The integral of the spin density's size, which is 1.72 μB per atom, changes by −2.15% when squeezed and by +2.07% when stretched, so d ln m/d ln V is 1.06. The net moment changes by −0.004 and +0.002 μB per formula unit.", "The remaining notes are on the crystal's structure and ground state.", "The crystal lies 59 meV per atom above another structure of this formula, one built by analogy with a form of MnGa, in space group P4/mmm."]}, "run_times": {"this_property": ["r²SCAN relaxation in a fixed cell, 5 runs (26 atoms, 256 k-points, spin-polarised): from 66 s (2 steps) to 2.1 min (4 steps) on 16 vCPUs (AMD EPYC), summing to 7.4 min."]}}